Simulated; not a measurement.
{"step": "Hf(NH)F3* → Hf(HF)NF2*", "face": "HfN(100)", "about": "Part of a network of reactions for the thermal atomic layer deposition of HfN on itself. The slab was cut from the crystal at rev-vdW-DF2's lattice (a = 4.529 Å), and is 6.9 Å thick, with its lowest 50% of atoms held and Hf and N outermost. In rev-vdW-DF2 it had the lowest surface energy of 6 endings with the film's own formula, of 6 low-index faces that aren't polar, each in its smallest cell. In rev-vdW-DF2's tests of this slab with Cl, CO and an adatom, a finer k-mesh than the energies' moved an energy of adsorption by up to 0.02 eV (1.1%), a wider cell (where the site was the same) by 0.01 eV (0.6%), and more held layers by 0.07 eV (3.0%), where the percentages are of those energies' mean size. Its low work function can bring the program's warning of density in the vacuum, but 7.5 Å more vacuum moved the energies of NH₃, NH₂ and Br by at most 0.001 eV (0.1% of their binding). Vibrations are taken on a rigid slab, so by the reduced mass the stretch of a bond to one of its N, other than H's, can be a quarter or more too low.", "method": "Plane-wave PAW DFT in our DFT code. rev-vdW-DF2 made the structures and vibrations, from starts that learned potentials proposed, and r²SCAN+rVV10, optB88-vdW and RPBE are single points on those structures. optB88-vdW is close kin to rev-vdW-DF2, so their agreement shows little, and RPBE has no dispersion, so it binds large fragments too weakly. A star marks what is adsorbed. Each fragment is alone in its cell on a clean face, where a film that grows is crowded and rough. Energies are electronic, with no zero-point energy unless they say so. The slab is Hf40N40, with its lowest 40 atoms held, in a cell of 1.03 nm² by 25 Å, with a dipole correction. Its k-mesh is 2×2 shifted for structures and 3×3 for energies, which are extrapolated from a Gaussian smearing of 0.2 eV. Each energy had a search for lower electronic states. rev-vdW-DF2's also tested for a magnet, and the other methods have spin only where it found one. Wavenumbers are with the slab held still, so by the reduced mass the stretch of a bond to one of its atoms is too low, by up to about half where that atom is much the lighter. Reactants and products are each at their lowest found, and apart, from runs that aren't among those timed here. Atoms count as bonded within 1.22 times the sum of their covalent radii plus 0.1 Å, and hollows of different stacking aren't told apart.", "search": "The learned potential PET-MAD began 36 scans and 80 guesses with the bonds half made, and refined the lowest. DFT tried 1 of the lowest paths, and a lower one may exist. Moves between sites and conformers are taken to be faster than the step. One calculator jumped between all these structures, which is the likely cause of any warning on its trajectory's energy.", "known_errors": ["Against 15 barriers of small molecules on Ru, Rh, Ir and NiAl, derived from measurements (three are those of functionals that match molecular beams, one of them RPBE), the mean absolute error was 0.41 eV (46% of the mean size) in rev-vdW-DF2, 0.50 (55%) in r²SCAN+rVV10, 0.35 (39%) in optB88-vdW and 0.16 (18%) in RPBE. On average rev-vdW-DF2 put the 7 from the gas 0.56 eV (77%) too low, the 5 splittings on the surface 0.29 eV (31%) too low and the 3 recombinations 0.28 eV (22%) too high. In rev-vdW-DF2, 29 differences between them of over 0.2 eV (0.87 on average) were 58% off, and 86% had the right sign. So rev-vdW-DF2 missed our pass mark (0.2 eV and 25%, with differences under 50% off and 85% right in sign). RPBE met it. Trends between faces are barely tested. No measured case had a halogen, a precursor or a large ligand, or was on Mo or a silicide.", "In all 26 whole reactions that were checked against tabulated enthalpies (of metal halides, carbonyls and RuO₄), all four methods put the way from the gaseous precursor to the film too far uphill, by a mean 1.6 to 1.9 eV a molecule (47% to 57% of the mean size). Their spread doesn't show this error, and how it's shared among the steps is unknown.", "A random 162 steps were searched again on PET-MAD alone, about three times as hard and from another seed. In rev-vdW-DF2 its top was over 0.1 eV lower (about 14% of a typical barrier) in 24, and that much higher in 11. Only 10 of the lower ones were converged saddles that lead to the products, and those were at most 0.5 eV lower.", "As a test of the program alone, VASP made r²SCAN+rVV10 single points on the same structures for 1099 steps of smaller fragments without spin. Its barriers differed from our DFT code's by a mean 0.004 eV (0.6% of their mean size), and by at most 0.03."], "outcome": "On the lowest proposed path DFT found no saddle, and its products relaxed straight back to the reactants. The path may rise further, so the barrier is a lower bound for it. The top is no stationary point: DFT relaxed it with its reacting coordinates held where PET-MAD's path was highest, and with springs on any other bond within the adsorbate that was about to part.", "reaction_energy_eV": {"rev-vdW-DF2": 2.98, "r²SCAN+rVV10": 3.18, "optB88-vdW": 3.04, "RPBE": 2.79, "range": "0.39 eV, 13% of their mean size (0.20 eV without RPBE)", "signs": "agree"}, "in_rev-vdW-DF2": {"apart": {"Hf(NH)F3*": "Hf to 4 Hf and 1 N; F to 1 Hf (×3); N to 1 Hf", "Hf(HF)NF2*": "Hf to 4 Hf and 1 N; F to 1 Hf (×2); N to 1 Hf"}, "along_the_path": {"before": {"eV_against_the_top_on_the_structures_mesh": -2.87, "parting_N5–H6_Å": 1.02, "forming_F2–H6_Å": 3.55, "bonded": "Hf to 4 Hf and 1 N; F to 1 Hf (×2); N to 1 Hf"}, "top": {"eV_against_the_top_on_the_structures_mesh": 0.0, "parting_N5–H6_Å": 2.72, "forming_F2–H6_Å": 0.93, "bonded": "Hf to 4 Hf and 1 N; F to 1 Hf (×2); N to 1 Hf"}}, "at_the_top": {"bonds_to_the_slab_Å": {"Hf1–N(s)": [2.12], "Hf1–Hf(s)": [3.0, 3.24, 3.24, 3.4], "F3–Hf(s)": [2.22], "F4–Hf(s)": [2.22], "N5–Hf(s)": [2.02]}, "own_bonds_Å": {"Hf1–F2": 2.42, "Hf1–F3": 2.1, "Hf1–F4": 2.1, "Hf1–N5": 1.88, "F2–H6": 0.93}, "bader_charge_e": -0.9, "bader_charges_e": {"Hf1": 2.1, "F2": -0.73, "F3": -0.79, "F4": -0.79, "N5": -1.42, "H6": 0.73}, "work_function_eV": {"clean": 2.87, "with_it": 2.79}, "d_band_centre_of_the_bonded_atoms_when_clean_eV": 1.44, "largest_move_of_a_slab_atom_Å": 0.3, "wavenumbers_cm-1": "421i 368i 58 90 91 142 148 170 188 208 265 287 293 408 411 589 744 3954", "structure_Å": "Hf1 0.00 0.00 2.18; F2 0.02 0.06 4.60; F3 1.72 -1.19 2.15; F4 -1.99 0.66 2.15; N5 0.84 1.68 2.14; H6 0.44 0.88 4.71; Hf(s) -2.17 0.90 -0.05; Hf(s) -1.13 -2.25 -0.11; Hf(s) 2.02 -1.20 -0.05; Hf(s) 0.99 1.98 0.14; N(s) -0.07 -0.14 0.07"}}, "run_times": ["a search for a fragment's poses with the learned potential PET-MAD (86 atoms): 404 s on 16 vCPUs (AMD EPYC).", "a search for a step's saddles with the learned potential PET-MAD (86 atoms): 695 s on 16 vCPUs (AMD EPYC).", "rev-vdW-DF2 search for a saddle and its ends in our DFT code, with the learned potential PET-MAD choosing the steps (86 atoms): 1,542 s on 16 vCPUs (AMD EPYC).", "rev-vdW-DF2 relaxation of a slab in our DFT code (80 atoms): 41 s on 16 vCPUs (AMD EPYC).", "rev-vdW-DF2 single point on a slab in our DFT code, with a search for lower electronic states, 3 runs (80 to 86 atoms): 50 to 642 s each on 16 vCPUs (AMD EPYC, Intel Xeon).", "r²SCAN+rVV10 single point on a slab in our DFT code, with a search for lower electronic states, 2 runs (80 to 86 atoms): 185 to 222 s each on 16 vCPUs (AMD EPYC).", "optB88-vdW single point on a slab in our DFT code, with a search for lower electronic states, 2 runs (80 to 86 atoms): 68 to 98 s each on 16 vCPUs (AMD EPYC, Intel Xeon).", "RPBE single point on a slab in our DFT code, with a search for lower electronic states, 2 runs (80 to 86 atoms): 57 to 60 s each on 16 vCPUs (AMD EPYC).", "rev-vdW-DF2 force constants of an adsorbate by finite differences in our DFT code (86 atoms): 831 s on 16 vCPUs (AMD EPYC)."]}